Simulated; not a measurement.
{"material": "amorphous B₅₁Ti₂₅Al₂₄ oxide", "nominal_atomic_percent": {"Al": 9.14, "B": 19.43, "O": 61.9, "Ti": 9.52}, "how_its_cells_were_made": "The learned potential PET-MAD-S 1.6 cooled 6 melts of about 98 atoms (starting temperature 3400 to 4100 K) at 93 to 110 K/ps, with its pressure corrected to DFT's, to 45% of their starting temperature, and then to 300 K in a few ps. VASP, in r²SCAN+rVV10 without spin, then relaxed each glass's atoms and volume at 0 K. Springs kept the hot anions from pairing. So fast a quench leaves more disorder than a real glass has, and the composition may really crystallise or unmix.", "cells": 6, "density": {"method": "The volume that VASP's r²SCAN+rVV10 gave after the learned potential's quench.", "known_error": "It was 4% from the measured density (root mean square) in 45 oxide glasses and dense films.", "g_per_cm3": 2.73}, "thermal_conductivity": {"method": "Calculated by the harmonic theory of Allen and Feldman, in r²SCAN+rVV10 without spin, by our plane-wave PAW DFT code. That relaxed each cell's atoms again at its volume, to 0.003 eV/Å, and found its force constants by perturbation theory, at 500 eV and Γ. They were interpolated to 4×4×4 wavevectors, with the long-ranged forces of the Born charges. A mode's diffusivity sums its couplings to the others by the heat flux, and we gave that sum's delta function a Gaussian's standard deviation of 1.6 to 1.7 meV, which is four spacings of the lower half of the modes. The modes have Bose–Einstein statistics, and the structure is frozen at every temperature. Anharmonicity, the long free paths of sound waves, any electrons' heat and a film's interfaces are left out.", "known_error": "It usually reads low, and it failed its check on films. For about 55 bulk oxide glasses at room temperature, it gave a median 0.8 of the measured value, and 0.65 to 1.1 for eight in ten. About a quarter of those were measured as diffusivities, which we multiplied by our own heat capacities. For 19 oxide and nitride films the median was 0.8 too, but that range was 0.5 to 1.6, and it predicted the changes between one laboratory's films no better than assuming none. In–Zn and In–Ga–Zn oxides read 0.45 to 0.75, and no oxide of Hf or Zr could be checked. Other temperatures are nearly unchecked, and the cold values can be much lower still, as Si₃N₄'s was at 100 K.", "numerical_tests": "In tests on three to fourteen oxide cells each, other k-points, a higher cutoff or HSE06 moved the value at 300 K by under 2%. Twice the atoms moved Al₂O₃'s by 2%, and SiO₂'s by −1 ± 8%. VASP's force constants, with our own sum, agreed within 3% in two cells.", "cautions": ["Some of these results are doubtful; see the notes after them."], "at_300_k_w_per_m_k": 0.85, "its_standard_error_over_the_cells": 0.01, "by_cell_at_300_k_w_per_m_k": {"1": 0.836, "2": 0.821, "3": 0.904, "4": 0.823, "5": 0.847, "6": 0.87}, "thermal_diffusivity_at_300_k_mm2_per_s": 0.399, "by_temperature_w_per_m_k": {"100 K": 0.417, "150 K": 0.58, "200 K": 0.697, "250 K": 0.784, "300 K": 0.85, "400 K": 0.941, "500 K": 0.999, "600 K": 1.04}, "notes_on_the_results": {"cautions": ["In cell 4, some interpolated modes away from Γ are imaginary, and are left out."]}}, "minimum_thermal_conductivity": {"method": "Cahill and Pohl's formula, for comparison, with the speeds of sound from Voigt's averages of VASP's r²SCAN+rVV10 elastic constants. For those a learned potential proposed how the ions follow a strain.", "known_error": "For about 75 oxides and nitrides, the value at 300 K was a median 1.0 times the measured one, and 0.7 to 1.6 for eight in ten. Such cells' Young's moduli average about a fifth under the measured ones, so the speeds are probably a tenth low.", "longitudinal_and_transverse_speeds_km_per_s": [6.08, 3.34], "at_300_k_w_per_m_k": 1.2, "at_high_temperature_w_per_m_k": 1.4}, "thermodynamics": {"method": "Our harmonic sums over the same r²SCAN+rVV10 modes of our DFT code, at constant volume.", "known_error": "They weren't checked against measurements. They leave out anharmonicity, expansion, the glass transition and the configurational entropy.", "heat_capacity_j_per_g_k": {"100 K": 0.275, "150 K": 0.432, "200 K": 0.569, "250 K": 0.683, "300 K": 0.779, "400 K": 0.922, "500 K": 1.02, "600 K": 1.09}, "vibrational_entropy_at_300_k_j_per_k_and_mole_of_atoms": 14.0, "zero_point_energy_mev_per_atom": 106.0}, "vibrations": {"method": "Our sums over the same harmonic r²SCAN+rVV10 modes and Allen–Feldman diffusivities of our DFT code, with the cells pooled. A participation ratio is 1 where all atoms share a mode's energy equally.", "known_error": "They weren't checked against measurements. In four cells of various glasses, VASP's wavenumbers agreed within about 5 cm⁻¹ (root mean square). So small a cell describes the lowest band poorly, and overstates a localised mode's participation ratio.", "columns": ["per cent of the modes", "their mean diffusivity in mm²/s", "per cent of the conductivity at 300 K", "their mean participation ratio at Γ", "per cent of the infrared intensity at Γ, by the Born charges of every cell"], "by_wavenumber_per_cm": {"0 to 100": [5.3, 0.798, 17.6, 0.38, 0.2], "100 to 200": [12.4, 0.548, 27.5, 0.42, 0.9], "200 to 300": [12.7, 0.425, 20.2, 0.4, 2.6], "300 to 400": [10.7, 0.363, 13.0, 0.38, 4.6], "400 to 500": [9.2, 0.297, 7.9, 0.35, 7.4], "500 to 600": [8.7, 0.233, 4.9, 0.32, 8.6], "600 to 700": [10.2, 0.192, 3.9, 0.28, 11.9], "700 to 800": [7.5, 0.225, 2.7, 0.27, 8.6], "800 to 900": [4.5, 0.172, 0.9, 0.16, 6.3], "900 to 1000": [3.5, 0.114, 0.4, 0.13, 3.8], "1000 to 1100": [3.3, 0.082, 0.2, 0.11, 4.7], "1100 to 1200": [1.6, 0.09, 0.1, 0.08, 5.3], "1200 to 1300": [3.6, 0.175, 0.2, 0.1, 11.7], "1300 to 1400": [3.2, 0.226, 0.2, 0.1, 11.6], "1400 to 1500": [2.8, 0.22, 0.1, 0.08, 9.0], "1500 to 1600": [1.0, 0.2, 0.0, 0.05, 2.7]}}, "dielectric_response": {"method": "Perturbation theory in r²SCAN+rVV10 by our DFT code, on a shifted 2×2×2 mesh, with the ions' part from the harmonic modes at Γ. One soft mode can dominate that part in a cell, so these are medians over every cell.", "known_error": "These weren't themselves checked against measurements. In 356 oxide cells both constants were a median 2% above those of a method in VASP, whose static constant erred by about 25% against measured oxides. That one was 1.6 to 1.8 times too high for five of nine films with much La or Zr, and only 0.4 to 0.6 of the four highest measured constants, those of Nb₂O₅, SrTa₂O₆, LaLuO₃ and a bismuth borate.", "electronic_dielectric_constant": 3.06, "static_dielectric_constant": 7.88, "mean_born_charges_e": {"Al": 2.98, "B": 2.46, "O": -1.87, "Ti": 4.31}}, "run_times": ["r²SCAN+rVV10 relaxation, perturbation theory with a field and Allen–Feldman sums in our DFT code, 6 runs (97 to 100 atoms): 291 to 426 s each on 16 vCPUs (AMD EPYC)."]}